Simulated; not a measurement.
{"formula": "Rb2RuCl5F", "space_group": "I4mm", "property": "band gap", "method": {"name": "HSE06, without phonons or spin–orbit coupling", "program": "dft", "known_error": "In our one test on a magnet of a 4d or 5d metal HSE06's gap was about 2 eV wider than the measured one, and in 44 magnetic insulators of 3d metals it missed by 0.7 eV on average."}, "notes": ["Whether the gap is direct is judged in the zone of the magnetic cell, which is twice as large as the crystal's primitive cell and folds its bands.", "The remaining notes are on the crystal's structure and ground state.", "r²SCAN+rVV10 can choose the wrong magnetic order, or give one to a crystal that really has none."], "caution": "The crystal's structure or ground state is in some doubt; see the notes after the results.", "structure": {"cell": {"a": 7.026, "c": 9.302}, "sites": [["Rb", "4b", 0, 0.5, 0], ["Ru", "2a", 0, 0, 0.2476], ["Cl", "2a", 0, 0, 0.0023], ["Cl", "8c", 0.2368, 0.2368, 0.2505], ["F", "2a", 0, 0, 0.4518]], "relaxed_in": "r²SCAN+rVV10", "starting_structure": "a calculated one from the Alexandria database"}, "values": {"band_gap_eV": 2.05, "gap_type": "indirect", "least_direct_gap_eV": 2.09}, "ground_state": {"method": "r²SCAN+rVV10", "program": "dft", "energy_above_hull_meV_per_atom": 12, "band_gap_eV": 0.59, "magnetic_order": "antiferromagnetic"}, "notes_on_the_results": {"notes": ["The remaining notes are on the crystal's structure and ground state.", "The ground state leaves out spin–orbit coupling, which is strong on Ru, and can change or remove the moments, and with them the order and any gap."]}, "run_times": {"this_property": ["HSE06 single point with band energies (18 atoms, 3×3×3 k-mesh, bands at 5 k-points, spin-polarised): 39 s on 16 vCPUs (AMD EPYC)."]}}